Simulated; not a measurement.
{"formula": "Cu2MoS4", "space_group": "P-42m", "property": "point defect", "of": {"defect": "Nb on Mo's site"}, "method": {"name": "HSE06 supercell at one k-point, with the atoms held where r²SCAN+rVV10 left them after a search in PBEsol, and corrected for its size", "program": "VASP 6.6.1, with our DFT code for the band gap and the permittivities, and pydefect 0.10.1 for the correction"}, "notes": ["Charges from +1 to −1 were calculated, in a supercell of 56 atoms whose images lie 10.7 Å apart. There, at one mean-value k-point, away from Γ, VASP relaxed nine defect structures with PBEsol, and then, with r²SCAN+rVV10, the best at each charge that the defect held. A relaxation stops, often at its first step in the second functional, once it is predicted to gain under 4 meV more in the first or 8 meV in the second, and that gain is counted. One that runs out of steps may have up to 50 meV left. The size correction (after Kumagai and Oba) uses a static permittivity of 5.0 to 7.7 by axis.", "Where Nb has a partly filled d or f shell, its levels are less sure, since its structures and spins come from semilocal functionals, and a hybrid too can misplace such a shell.", "Only the nearest neighbours are listed, so longer bonds may be left out.", "The remaining notes are on the crystal's structure and ground state.", "r²SCAN+rVV10 puts Cu's and Ag's filled d levels too high, so such a compound's gap is typically 0.6 to 1.1 eV too narrow, and can close."], "structure": {"cell": {"a": 5.36, "c": 5.166}, "sites": [["Cu", "2e", 0.5, 0, 0], ["Mo", "1a", 0, 0, 0], ["S", "4n", 0.2404, 0.2404, 0.2494]], "relaxed_in": "r²SCAN+rVV10", "starting_structure": "a calculated one from the Alexandria database"}, "values": {"host_band_gap_eV": 1.83, "stable_charges": [0, -1], "transition_levels": [{"charges": "0/-1", "above_valence_band_eV": 0.46, "below_conduction_band_eV": 1.37}]}, "ground_state": {"method": "r²SCAN+rVV10", "program": "our DFT code", "energy_above_hull_meV_per_atom": 75, "magnetic_order": "none"}, "notes_on_the_results": {"notes": ["VASP then ran HSE06 on three of the defect's structures and on the perfect cell, with the atoms held. Those are the states that were stable in r²SCAN or might become so, with any other spin that lay lowest in PBEsol but that neither of the two could hold, and the hybrid hasn't tested any other charge. The valence-band top is the perfect cell's highest level, moved by r²SCAN's step from its k-point to the true top, and the gap of 1.8 eV is HSE06's by our DFT code.", "As the Fermi level rises through the gap, the defect's charge goes from 0 to −1. (0/−1) lies 0.46 eV above the valence-band top and 1.37 eV below the conduction-band bottom. No positive state was found to be stable in the gap (though the crossing (+1/0) lies only 0.15 eV inside the valence band).", "Counting from the valence-band top, the study from r²SCAN+rVV10's energies, in the same gap, has (0/−1) at 0.76 eV.", "At a charge of −1, it has 4 S at 2.31 Å and 4 Cu at 2.71 Å, where Mo had 4 S at 2.23 Å and 4 Cu at 2.68 Å. At a charge of 0, with one unpaired electron and 48% of the atoms' spin on two S, one Nb and three Cu, it has 4 S at 2.31 Å and 4 Cu at 2.71 Å, where Mo had 4 S at 2.23 Å and 4 Cu at 2.68 Å.", "The remaining notes are on the crystal's structure and ground state.", "Another structure of this formula, one built by analogy with a form of Cu₂WS₄, in space group I-42m, lies 7 meV per atom below the crystal."], "on_the_method": {"known_error": "Only two deep acceptors' levels were checked, which were 0.06 and 0.13 eV deeper than measured."}}, "run_times": {"this_property": ["Our DFT code, r²SCAN single point, 2 runs (7 atoms): 6 s (54 k-points) and 12 s (250 k-points) on 4 vCPUs (AMD EPYC).", "Our DFT code, r²SCAN single point with band energies, 2 runs (7 atoms, 54 k-points): 8 s (bands at 62 k-points) and 10 s (bands at 24 k-points) on 4 vCPUs (AMD EPYC).", "Our DFT code, HSE06 single point with band energies (7 atoms, 108 k-points, bands at 7 k-points): 61 s on 16 vCPUs (AMD EPYC).", "Our DFT code, r²SCAN single point with band energies (7 atoms, 128 k-points, bands at 4 k-points): 7 s on 4 vCPUs (Intel Xeon).", "Our DFT code, r²SCAN DFPT Γ-point phonons, permittivity and Born charges with their ground state (7 atoms, 96 k-points, further k-points of its own for the field's response): 15 s on 16 vCPUs (AMD EPYC).", "pydefect, finite-size charge corrections, 17 runs: 2 to 3 s each on 4 vCPUs (AMD EPYC), summing to 40 s.", "Its runs, timed or not, include those on the perfect crystal, and the semilocal search for the defect's structures."]}}